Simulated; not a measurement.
{"series": "Capture at the (+2/+1) level of defects on a site of Ti in anatase TiO₂", "what_changes": "the atom that is put in", "about": "These values are gathered from the members' own records, and the series may have further members that aren't given here. A pair of members is compared in the methods that have both. The methods disagree on it if two put it in opposite orders, each by more than any stated margin, and it's otherwise too close to tell if one is within that margin. Signs are counted likewise. A percentage is null where the mean size is within the margin. Agreement between methods doesn't show that they're right.", "quantities": [{"quantity": "the level above the valence band, in eV", "methods_and_checks": ["DFT, in supercells of 120 to 224 sites, with the screened hybrid HSE06, r²SCAN with 1/ε∞ of exact exchange (DD-r²SCAN), the middle-range hybrid HISS and plain r²SCAN. Each has its own band edges and its own curves, along the line between the two charges' minima. A small v is a vacancy. HSE06's levels passed their lab check, missing 55 measured ones, mostly in Si, Ge and GaN, by 0.13 eV on average (10% of the gap), while HISS's and r²SCAN's failed it. HSE06's differences within a host missed by 0.14 eV, nearly their own mean size, its only three in oxides were about 0.4 eV too shallow, and no gate oxide or silicon nitride was checked."], "members": [{"member": "Mg_Ti", "note": "Its own record has further notes. It's outside the gap in r²SCAN. The search for starts, in HSE06 or r²SCAN, met a state well under its own lowest Mg_Ti(+2), at this charge or another, in which the host had rearranged further or another defect had formed. That state wasn't taken as a start. The search for starts, in HSE06 or r²SCAN, met a state well under its own lowest Mg_Ti(+1), at this charge or another, in which the host had rearranged further or another defect had formed. That state wasn't taken as a start.", "HSE06": 0.59, "DD-r²SCAN": 0.79, "HISS": 1.13, "r²SCAN": -0.05}, {"member": "V_Ti", "note": "Its own record has further notes. It's outside the gap in r²SCAN. The search for starts, in HSE06 or r²SCAN, met a state well under its own lowest V_Ti(+2), at this charge or another, in which the host had rearranged further or another defect had formed. That state wasn't taken as a start.", "DD-r²SCAN": 0.89, "HISS": 1.25, "r²SCAN": 0.0}, {"member": "Cr_Ti", "note": "Its own record has further notes. The search for starts, in HSE06 or r²SCAN, met a state well under its own lowest Cr_Ti(+2), at this charge or another, in which the host had rearranged further or another defect had formed. That state wasn't taken as a start.", "DD-r²SCAN": 0.92, "HISS": 1.28, "r²SCAN": 0.04}, {"member": "Fe_Ti", "note": "Its own record has further notes. The search for starts, in HSE06 or r²SCAN, met a state well under its own lowest Fe_Ti(+2), at this charge or another, in which the host had rearranged further or another defect had formed. That state wasn't taken as a start. The search for starts, in HSE06 or r²SCAN, met a state well under its own lowest Fe_Ti(+1), at this charge or another, in which the host had rearranged further or another defect had formed. That state wasn't taken as a start.", "HISS": 1.26, "r²SCAN": 0.1}, {"member": "Ni_Ti", "note": "Its own record has further notes. It's outside the gap in r²SCAN. The search for starts, in HSE06 or r²SCAN, met a state well under its own lowest Ni_Ti(+2), at this charge or another, in which the host had rearranged further or another defect had formed. That state wasn't taken as a start. The search for starts, in HSE06 or r²SCAN, met a state well under its own lowest Ni_Ti(+1), at this charge or another, in which the host had rearranged further or another defect had formed. That state wasn't taken as a start.", "HSE06": 0.61, "DD-r²SCAN": 0.81, "HISS": 1.16, "r²SCAN": -0.02}, {"member": "Cu_Ti", "note": "Its own record has further notes. The search for starts, in HSE06 or r²SCAN, met a state well under its own lowest Cu_Ti(+2), at this charge or another, in which the host had rearranged further or another defect had formed. That state wasn't taken as a start. The search for starts, in HSE06 or r²SCAN, met a state well under its own lowest Cu_Ti(+1), at this charge or another, in which the host had rearranged further or another defect had formed. That state wasn't taken as a start.", "HSE06": 0.71, "DD-r²SCAN": 0.89, "HISS": 1.22, "r²SCAN": 0.06}, {"member": "Zn_Ti", "note": "Its own record has further notes. It's outside the gap in r²SCAN. The search for starts, in HSE06 or r²SCAN, met a state well under its own lowest Zn_Ti(+2), at this charge or another, in which the host had rearranged further or another defect had formed. That state wasn't taken as a start. The search for starts, in HSE06 or r²SCAN, met a state well under its own lowest Zn_Ti(+1), at this charge or another, in which the host had rearranged further or another defect had formed. That state wasn't taken as a start.", "HSE06": 0.6, "DD-r²SCAN": 0.79, "HISS": 1.13, "r²SCAN": -0.03}]}, {"quantity": "the mean of the two charges' relaxation energies, in eV", "methods_and_checks": ["DFT, in supercells of 120 to 224 sites, with the screened hybrid HSE06, r²SCAN with 1/ε∞ of exact exchange (DD-r²SCAN), the middle-range hybrid HISS and plain r²SCAN. Each has its own band edges and its own curves, along the line between the two charges' minima. A small v is a vacancy. These missed their lab check: 20 in HSE06, mostly in GaN, were too large by 0.17 eV on average (53% of their mean), as an offset and not a factor, though changes within a host were good to 28%."], "members": [{"member": "Mg_Ti", "note": "Its own record has further notes. DD-r²SCAN's, HISS's and r²SCAN's rest on an extended curve.", "HSE06": 1.13, "DD-r²SCAN": 1.36, "HISS": 1.57}, {"member": "V_Ti", "note": "Its own record has further notes. HSE06's, DD-r²SCAN's and r²SCAN's rest on an extended curve.", "HSE06": 1.31, "DD-r²SCAN": 1.34, "HISS": 1.57, "r²SCAN": 0.91}, {"member": "Cr_Ti", "note": "Its own record has further notes. HSE06's, DD-r²SCAN's and r²SCAN's rest on an extended curve. In HSE06, DD-r²SCAN, HISS and r²SCAN Cr_Ti(+1) changes its electronic state on the way to the conduction band, probably as its remaining hole hops to the carrier's atom.", "HSE06": 1.25, "DD-r²SCAN": 1.27, "HISS": 1.51, "r²SCAN": 0.88}, {"member": "Fe_Ti", "note": "Its own record has further notes. r²SCAN's rests on an extended curve.", "HSE06": 1.09, "DD-r²SCAN": 1.12, "HISS": 1.32, "r²SCAN": 0.77}, {"member": "Ni_Ti", "note": "Its own record has further notes. HSE06's, DD-r²SCAN's and r²SCAN's rest on an extended curve.", "HSE06": 1.16, "DD-r²SCAN": 1.19, "HISS": 1.38, "r²SCAN": 0.77}, {"member": "Cu_Ti", "note": "Its own record has further notes. HSE06's, DD-r²SCAN's and r²SCAN's rest on an extended curve.", "HSE06": 1.04, "DD-r²SCAN": 1.08, "HISS": 1.17}, {"member": "Zn_Ti", "note": "Its own record has further notes. DD-r²SCAN's, HISS's and r²SCAN's rest on an extended curve.", "HSE06": 1.12, "DD-r²SCAN": 1.35, "HISS": 1.57}]}, {"quantity": "the classical barrier to capturing an electron, in eV, where the level is in the gap and the curves give one under 2.5", "methods_and_checks": ["DFT, in supercells of 120 to 224 sites, with the screened hybrid HSE06, r²SCAN with 1/ε∞ of exact exchange (DD-r²SCAN), the middle-range hybrid HISS and plain r²SCAN. Each has its own band edges and its own curves, along the line between the two charges' minima. A small v is a vacancy. These missed their lab check: half of 16 in HSE06 were 0.12 to 2.3 eV where the measured activation energy is under 0.09, so a high one doesn't show that the real capture is slow."], "members": [{"member": "Mg_Ti", "note": "Its own record has further notes. HSE06's and DD-r²SCAN's rest on an extended curve."}, {"member": "V_Ti", "note": "Its own record has further notes."}, {"member": "Cr_Ti", "note": "Its own record has further notes. HSE06's, DD-r²SCAN's, HISS's and r²SCAN's rest on an extended curve. In HSE06, DD-r²SCAN, HISS and r²SCAN Cr_Ti(+1) changes its electronic state on the way to the conduction band, probably as its remaining hole hops to the carrier's atom."}, {"member": "Fe_Ti", "note": "Its own record has further notes. HSE06's, DD-r²SCAN's and HISS's rest on an extended curve."}, {"member": "Ni_Ti", "note": "Its own record has further notes. HSE06's is 0.7 to 1.1, by where the extension begins. DD-r²SCAN's and HISS's rest on an extended curve."}, {"member": "Cu_Ti", "note": "Its own record has further notes. HSE06's, DD-r²SCAN's, HISS's and r²SCAN's rest on an extended curve."}, {"member": "Zn_Ti", "note": "Its own record has further notes. HSE06's and DD-r²SCAN's rest on an extended curve."}]}, {"quantity": "the classical barrier to capturing a hole, in eV, where the level is in the gap and the curves give one under 2.5", "methods_and_checks": ["DFT, in supercells of 120 to 224 sites, with the screened hybrid HSE06, r²SCAN with 1/ε∞ of exact exchange (DD-r²SCAN), the middle-range hybrid HISS and plain r²SCAN. Each has its own band edges and its own curves, along the line between the two charges' minima. A small v is a vacancy. These missed their lab check: half of 16 in HSE06 were 0.12 to 2.3 eV where the measured activation energy is under 0.09, so a high one doesn't show that the real capture is slow."], "members": [{"member": "Mg_Ti", "note": "Its own record has further notes. HSE06's, DD-r²SCAN's and HISS's rest on an extended curve.", "HSE06": 0.09, "DD-r²SCAN": 0.05, "HISS": 0.03}, {"member": "V_Ti", "note": "Its own record has further notes. HSE06's and DD-r²SCAN's rest on an extended curve.", "HSE06": 0.07, "DD-r²SCAN": 0.03, "HISS": 0.01}, {"member": "Cr_Ti", "note": "Its own record has further notes. HSE06's, DD-r²SCAN's and r²SCAN's rest on an extended curve.", "HSE06": 0.05, "DD-r²SCAN": 0.02, "HISS": 0.01}, {"member": "Fe_Ti", "note": "Its own record has further notes. HSE06's, DD-r²SCAN's and r²SCAN's rest on an extended curve.", "HSE06": 0.02, "DD-r²SCAN": 0.0, "HISS": 0.0}, {"member": "Ni_Ti", "note": "Its own record has further notes. HSE06's and DD-r²SCAN's rest on an extended curve.", "HSE06": 0.07, "DD-r²SCAN": 0.03, "HISS": 0.01}, {"member": "Cu_Ti", "note": "Its own record has further notes. HSE06's, DD-r²SCAN's and r²SCAN's rest on an extended curve.", "HSE06": 0.03, "DD-r²SCAN": 0.01, "HISS": 0.0}, {"member": "Zn_Ti", "note": "Its own record has further notes. HSE06's, DD-r²SCAN's and HISS's rest on an extended curve.", "HSE06": 0.08, "DD-r²SCAN": 0.05, "HISS": 0.03}]}]}